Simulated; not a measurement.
{"formula": "CaLa2I6", "space_group": "C2/m", "property": "electric field gradients and quadrupole couplings", "method": {"name": "r²SCAN+rVV10", "program": "dft", "known_error": "In our tests on 74 crystals, none a known magnet or with a U, 83 quadrupole couplings lay typically 10% from the measured ones, but small ones can be far off, and in four salts with nearly degenerate d orbitals Fe's Mössbauer splittings were mostly 1.6 to 3 times too large."}, "notes": ["The gradients are for atoms at rest. Vzz is the tensor's principal value of largest size. A coupling is the size of eQVzz/h, for the isotope's tabulated quadrupole moment Q (Stone, IAEA, INDC(NDS)-0833, 2021). A site's number counts its element's sites in the structure's order.", "Spin–orbit coupling is left out, which can move the gradients at and beside I. In our tests it moved some heavy elements' by next to nothing, and Bi's in Bi₂Se₃ by over half.", "The gradients are those of the magnetic state, whose order, uneven filling of the orbitals or slight distortion can give a site a gradient or an asymmetry that the structure's symmetry forbids. Where it makes a site's atoms differ, the largest is given. An NQR line leaves out the hyperfine field of that order, which would split it.", "The remaining notes are on the crystal's structure and ground state.", "r²SCAN+rVV10 can choose the wrong magnetic order, or give one to a crystal that really has none."], "caution": "Some of these results are doubtful; see the notes after them.", "structure": {"cell": {"a": 16.733, "b": 4.317, "c": 10.631, "beta": 106.58}, "sites": [["Ca", "2a", 0, 0, 0], ["La", "4i", 0.3171, 0, 0.6398], ["I", "4i", 0.0294, 0, 0.3049], ["I", "4i", 0.3242, 0, 0.3366], ["I", "4i", 0.3612, 0, 0.9655]], "relaxed_in": "r²SCAN+rVV10", "starting_structure": "a calculated one from the Alexandria database"}, "values": {"sites": {"Ca": {"Vzz_1e21_V_per_m2": -0.38, "asymmetry": 0.87, "isotope": "43Ca", "quadrupole_coupling_size_MHz": 0.373, "highest_NQR_line_MHz": 0.073}, "La": {"Vzz_1e21_V_per_m2": -2.24, "asymmetry": 0.93, "isotope": "139La", "quadrupole_coupling_size_MHz": 11.1, "highest_NQR_line_MHz": 2.17}, "I1": {"Vzz_1e21_V_per_m2": 2.89, "asymmetry": 0.1, "Vzz_axis": "at 73° to its shortest bond (to Ca)", "isotope": "127I", "quadrupole_coupling_size_MHz": 48.1, "highest_NQR_line_MHz": 14.4}, "I2": {"Vzz_1e21_V_per_m2": 3.48, "asymmetry": 0.37, "Vzz_axis": "at 47° to its shortest bond (to La)", "isotope": "127I", "quadrupole_coupling_size_MHz": 57.9, "highest_NQR_line_MHz": 16.9}, "I3": {"Vzz_1e21_V_per_m2": 2.7, "asymmetry": 0.29, "Vzz_axis": "at 58° to its shortest bond (to Ca)", "isotope": "127I", "quadrupole_coupling_size_MHz": 44.9, "highest_NQR_line_MHz": 13.3}}}, "ground_state": {"method": "r²SCAN+rVV10", "program": "dft", "energy_above_hull_meV_per_atom": 28, "magnetic_order": "antiferromagnetic", "kind_of_order_is_decided_in_this_method": false}, "notes_on_the_results": {"notes": ["By Löwdin's projections, I1's p orbital along the axis of Vzz holds 1.75 electrons, and the two across it 1.78 each on average; I2's p orbital along the axis of Vzz holds 1.73 electrons, and the two across it 1.76 each on average; I3's p orbital along the axis of Vzz holds 1.77 electrons, and the two across it 1.80 each on average. These counts move charge from anions to cations, so they compare only between sites with like neighbours, and to about 0.03 electron. In our tests an imbalance of under 0.2 electron followed the gradient poorly.", "Where the asymmetry is near 1, Vzz's sign and axis say little.", "The remaining notes are on the crystal's structure and ground state.", "The magnetic order is undecided, since the lowest states are too close to rank with confidence.", "The gap depends on the order: in r²SCAN+rVV10 and on the same k-points, another state, with a net moment of 2.0 μB per formula unit, has a gap that is 0.12 eV narrower.", "The ground state's band edges weren't searched for again with spin–orbit coupling, so its gap with that may be too wide.", "In r²SCAN+rVV10, a gap as narrow as this crystal's is often half the real one, or less."]}, "run_times": {"this_property": ["r²SCAN+rVV10 single point with electric field gradients (18 atoms, 60 k-points, spin-polarised): 70 s on 16 vCPUs (Intel Xeon).", "r²SCAN+rVV10 single point (18 atoms, 60 k-points, spin-polarised): 65 s on 16 vCPUs (Intel Xeon).", "Together these used 36 vCPU-minutes."]}}